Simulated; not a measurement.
{"series": "The ions of V(NMe2)ₙ, in the gas", "what_changes": "the number of NMe2 ligands, n", "about": "These values are gathered from the members' own records, and the series may have further members that aren't given here. A pair of members is compared in the methods that have both. The methods disagree on it if two put it in opposite orders, each by more than any stated margin, and it's otherwise too close to tell if one is within that margin. Signs are counted likewise. A percentage is null where the mean size is within the margin. Agreement between methods doesn't show that they're right.", "quantities": [{"quantity": "the vertical ionisation energy, in eV", "methods_and_checks": ["Single points in PySCF, in a triple-zeta basis with diffuse functions (quadruple zeta for CCSD(T)), on ωB97X-D3(BJ) structures, with a shared spin–orbit shift and, unless the value is vertical, zero-point energy. A member may never have been made. The check that follows covers only the members that are marked as within it. On 24 measured vertical ionisation energies of transition metals' compounds (d⁰ and d¹⁰ halides and oxides, metallocenes and two carbonyls), ωB97M-V is off by a mean of 0.22 eV (2.3%), which passes the limit of 5% that was set beforehand, as do its trends."], "members": [{"member": "V(NMe2)", "ωB97M-V": 6.18, "PBE0-D3(BJ)": 6.29, "r²SCAN-D4": 6.31, "B2GP-PLYP-D3(BJ)": 6.15, "CCSD(T)": 6.27}, {"member": "V(NMe2)2", "note": "In the reference determinant of CCSD(T), V(NMe2)2⁺ at the neutral's structure is a mixture of spins (⟨S²⟩ is 2.20, against 2.00 for a pure triplet), which makes CCSD(T) and B2GP-PLYP-D3(BJ) less sure.", "ωB97M-V": 6.47, "PBE0-D3(BJ)": 6.41, "r²SCAN-D4": 6.32, "B2GP-PLYP-D3(BJ)": 6.39, "CCSD(T)": 6.47}, {"member": "V(NMe2)3", "note": "In the reference determinant of B2GP-PLYP-D3(BJ), V(NMe2)3⁺ at the neutral's structure is a mixture of spins (⟨S²⟩ is 1.50, against 0.75 for a pure doublet), which makes B2GP-PLYP-D3(BJ) less sure.", "ωB97M-V": 6.67, "PBE0-D3(BJ)": 6.47, "r²SCAN-D4": 6.23, "B2GP-PLYP-D3(BJ)": 6.88}, {"member": "V(NMe2)4", "ωB97M-V": 6.9, "PBE0-D3(BJ)": 6.67, "r²SCAN-D4": 6.25, "B2GP-PLYP-D3(BJ)": 5.83}], "agreement": {"margin": 0.05, "all methods": {"on_each_member's_sign": {"agree": 4, "disagree": 0}, "on_each_pair's_order": {"agree": 0, "disagree": 5, "too_close_to_tell": 1}}, "PBE0-D3(BJ) against ωB97M-V": {"on_each_member's_sign": {"agree": 4, "disagree": 0}, "on_each_pair's_order": {"agree": 6, "disagree": 0}, "mean_difference": -0.095, "mean_absolute_difference_as_percent_of_the_mean_size": 2.3, "mean_absolute_difference_in_changes_between_members_as_percent_of_their_mean_size": 49.2}, "r²SCAN-D4 against ωB97M-V": {"on_each_member's_sign": {"agree": 4, "disagree": 0}, "on_each_pair's_order": {"agree": 0, "disagree": 4, "too_close_to_tell": 2}, "mean_difference": -0.277, "mean_absolute_difference_as_percent_of_the_mean_size": 5.2, "mean_absolute_difference_in_changes_between_members_as_percent_of_their_mean_size": 111.4}, "B2GP-PLYP-D3(BJ) against ωB97M-V": {"on_each_member's_sign": {"agree": 4, "disagree": 0}, "on_each_pair's_order": {"agree": 3, "disagree": 3}, "mean_difference": -0.242, "mean_absolute_difference_as_percent_of_the_mean_size": 5.3, "mean_absolute_difference_in_changes_between_members_as_percent_of_their_mean_size": 164.8}, "CCSD(T) against ωB97M-V": {"on_each_member's_sign": {"agree": 2, "disagree": 0}, "on_each_pair's_order": {"agree": 1, "disagree": 0}, "mean_difference": 0.045, "mean_absolute_difference_as_percent_of_the_mean_size": 0.7, "mean_absolute_difference_in_changes_between_members_as_percent_of_their_mean_size": 31.0}}}, {"quantity": "the adiabatic ionisation energy, in eV", "methods_and_checks": ["Single points in PySCF, in a triple-zeta basis with diffuse functions (quadruple zeta for CCSD(T)), on ωB97X-D3(BJ) structures, with a shared spin–orbit shift and, unless the value is vertical, zero-point energy. A member may never have been made. Each ion has the lowest form that any start reached. Other isomers weren't searched for, and may lie lower. The check that follows covers only the members that are marked as within it. On 23 measured adiabatic ionisation energies of transition metals' compounds (small oxides, carbonyls, Cp compounds and three monofluorides), ωB97M-V is off by a mean of 0.22 eV (2.9%), which passes the limit of 5% that was set beforehand, as do its trends."], "members": [{"member": "V(NMe2)", "ωB97M-V": 6.08, "PBE0-D3(BJ)": 6.18, "r²SCAN-D4": 6.18, "B2GP-PLYP-D3(BJ)": 6.05, "CCSD(T)": 6.12}, {"member": "V(NMe2)2", "note": "In the reference determinant of B2GP-PLYP-D3(BJ), V(NMe2)2⁺ is a mixture of spins (⟨S²⟩ is 2.20, against 2.00 for a pure triplet), which makes B2GP-PLYP-D3(BJ) less sure.", "ωB97M-V": 6.09, "PBE0-D3(BJ)": 6.0, "r²SCAN-D4": 5.8, "B2GP-PLYP-D3(BJ)": 5.88, "CCSD(T)": 5.92}, {"member": "V(NMe2)3", "note": "In the reference determinant of B2GP-PLYP-D3(BJ), V(NMe2)3⁺ is a mixture of spins (⟨S²⟩ is 1.17, against 0.75 for a pure doublet), which makes B2GP-PLYP-D3(BJ) less sure.", "ωB97M-V": 6.05, "PBE0-D3(BJ)": 5.89, "r²SCAN-D4": 5.6, "B2GP-PLYP-D3(BJ)": 5.78}, {"member": "V(NMe2)4", "ωB97M-V": 6.12, "PBE0-D3(BJ)": 5.92, "r²SCAN-D4": 5.51, "B2GP-PLYP-D3(BJ)": 5.06}], "agreement": {"margin": 0.05, "all methods": {"on_each_member's_sign": {"agree": 4, "disagree": 0}, "on_each_pair's_order": {"agree": 0, "disagree": 1, "too_close_to_tell": 5}}, "PBE0-D3(BJ) against ωB97M-V": {"on_each_member's_sign": {"agree": 4, "disagree": 0}, "on_each_pair's_order": {"agree": 0, "disagree": 0, "too_close_to_tell": 6}, "mean_difference": -0.0875, "mean_absolute_difference_as_percent_of_the_mean_size": 2.3, "mean_absolute_difference_in_changes_between_members_as_percent_of_their_mean_size": null}, "r²SCAN-D4 against ωB97M-V": {"on_each_member's_sign": {"agree": 4, "disagree": 0}, "on_each_pair's_order": {"agree": 0, "disagree": 1, "too_close_to_tell": 5}, "mean_difference": -0.313, "mean_absolute_difference_as_percent_of_the_mean_size": 6.0, "mean_absolute_difference_in_changes_between_members_as_percent_of_their_mean_size": null}, "B2GP-PLYP-D3(BJ) against ωB97M-V": {"on_each_member's_sign": {"agree": 4, "disagree": 0}, "on_each_pair's_order": {"agree": 0, "disagree": 1, "too_close_to_tell": 5}, "mean_difference": -0.393, "mean_absolute_difference_as_percent_of_the_mean_size": 6.5, "mean_absolute_difference_in_changes_between_members_as_percent_of_their_mean_size": null}, "CCSD(T) against ωB97M-V": {"on_each_member's_sign": {"agree": 2, "disagree": 0}, "on_each_pair's_order": {"agree": 0, "disagree": 0, "too_close_to_tell": 1}, "mean_difference": -0.065, "mean_absolute_difference_as_percent_of_the_mean_size": 1.7, "mean_absolute_difference_in_changes_between_members_as_percent_of_their_mean_size": null}}}, {"quantity": "the adiabatic electron affinity, in eV", "methods_and_checks": ["Single points in PySCF, in a triple-zeta basis with diffuse functions (quadruple zeta for CCSD(T)), on ωB97X-D3(BJ) structures, with a shared spin–orbit shift and, unless the value is vertical, zero-point energy. A member may never have been made. Each ion has the lowest form that any start reached. Other isomers weren't searched for, and may lie lower. The check that follows covers only the members that are marked as within it. On 36 measured adiabatic electron affinities of transition metals' compounds (mostly oxides and carbonyls, with only two halides), ωB97M-V is off by a mean of 0.20 eV (9.8%), which passes the limit of 12% that was set beforehand, as do its trends."], "members": [{"member": "V(NMe2)", "ωB97M-V": 0.66, "PBE0-D3(BJ)": 0.44, "r²SCAN-D4": 0.37, "B2GP-PLYP-D3(BJ)": 0.57, "CCSD(T)": 0.74}, {"member": "V(NMe2)2", "note": "The triplet of V(NMe2)2⁻ lies too close to its quintet to be sure of its spin.", "ωB97M-V": 0.32, "PBE0-D3(BJ)": 0.38, "r²SCAN-D4": 0.3, "B2GP-PLYP-D3(BJ)": 0.28, "CCSD(T)": 0.3}, {"member": "V(NMe2)3", "ωB97M-V": 0.65, "PBE0-D3(BJ)": 0.57, "r²SCAN-D4": 0.39, "B2GP-PLYP-D3(BJ)": 0.48}, {"member": "V(NMe2)4", "ωB97M-V": 0.72, "PBE0-D3(BJ)": 0.49, "r²SCAN-D4": 0.25, "B2GP-PLYP-D3(BJ)": 0.17}], "agreement": {"margin": 0.05, "all methods": {"on_each_member's_sign": {"agree": 4, "disagree": 0}, "on_each_pair's_order": {"agree": 2, "disagree": 4}}, "PBE0-D3(BJ) against ωB97M-V": {"on_each_member's_sign": {"agree": 4, "disagree": 0}, "on_each_pair's_order": {"agree": 3, "disagree": 1, "too_close_to_tell": 2}, "mean_difference": -0.118, "mean_absolute_difference_as_percent_of_the_mean_size": 25.1, "mean_absolute_difference_in_changes_between_members_as_percent_of_their_mean_size": 83.5}, "r²SCAN-D4 against ωB97M-V": {"on_each_member's_sign": {"agree": 4, "disagree": 0}, "on_each_pair's_order": {"agree": 2, "disagree": 2, "too_close_to_tell": 2}, "mean_difference": -0.26, "mean_absolute_difference_as_percent_of_the_mean_size": 44.3, "mean_absolute_difference_in_changes_between_members_as_percent_of_their_mean_size": 114.0}, "B2GP-PLYP-D3(BJ) against ωB97M-V": {"on_each_member's_sign": {"agree": 4, "disagree": 0}, "on_each_pair's_order": {"agree": 2, "disagree": 3, "too_close_to_tell": 1}, "mean_difference": -0.213, "mean_absolute_difference_as_percent_of_the_mean_size": 36.2, "mean_absolute_difference_in_changes_between_members_as_percent_of_their_mean_size": 133.1}, "CCSD(T) against ωB97M-V": {"on_each_member's_sign": {"agree": 2, "disagree": 0}, "on_each_pair's_order": {"agree": 1, "disagree": 0}, "mean_difference": 0.03, "mean_absolute_difference_as_percent_of_the_mean_size": 10.2, "mean_absolute_difference_in_changes_between_members_as_percent_of_their_mean_size": 29.4}}}, {"quantity": "the peak of the total cross section for ionisation by electrons, in Å²", "methods_and_checks": ["The binary-encounter-Bethe (BEB) model, on PySCF's Hartree–Fock orbitals with its threshold moved to DFT's ionisation energy, or on G₀W₀'s levels from ωB97X-D3(BJ). Both have core potentials beyond Ne. On 1 measured peak cross section of a transition metal's compound, BEB on Hartree–Fock's levels is off by 0.30 Å² (2.0%), but that is too few to judge."], "members": [{"member": "V(NMe2)", "BEB on Hartree–Fock's levels": 12.2, "BEB on G₀W₀'s levels": 14.4}, {"member": "V(NMe2)2", "BEB on Hartree–Fock's levels": 19.7, "BEB on G₀W₀'s levels": 22.8}, {"member": "V(NMe2)3", "BEB on Hartree–Fock's levels": 27.1, "BEB on G₀W₀'s levels": 31.6}, {"member": "V(NMe2)4", "BEB on Hartree–Fock's levels": 34.5, "BEB on G₀W₀'s levels": 40.6}], "agreement": {"BEB on G₀W₀'s levels against BEB on Hartree–Fock's levels": {"on_each_member's_sign": {"agree": 4, "disagree": 0}, "on_each_pair's_order": {"agree": 6, "disagree": 0}, "mean_difference": 3.98, "mean_absolute_difference_as_percent_of_the_mean_size": 17.0, "mean_absolute_difference_in_changes_between_members_as_percent_of_their_mean_size": 17.6}}}, {"quantity": "the mean static electronic polarisability, in Å³", "methods_and_checks": ["ωB97M-V without its VV10 term, in PySCF, with all electrons in x2c-TZVPPall and diffuse functions. The polarisability is the electronic part alone, from the dipole in small static fields. The check that follows covers only the members that are marked as within it. On 16 measured polarisabilities (of hydrides, halides, three metallocenes and OsO4), ωB97M-V is off by a mean of 0.31 Å³ (3.6%), which passes the limit of 6% that was set beforehand, as do its trends."], "members": [{"member": "V(NMe2)", "ωB97M-V": 18.0}, {"member": "V(NMe2)2", "ωB97M-V": 17.1}, {"member": "V(NMe2)3", "ωB97M-V": 22.3}, {"member": "V(NMe2)4", "ωB97M-V": 27.5}]}]}